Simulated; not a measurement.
{"formula": "CaNi2GeN", "space_group": "Cmcm", "property": "magnetic ground state among collinear orders", "method": {"name": "r²SCAN", "program": "dft", "known_error": "On metals of V to Ni other than oxides and halides in our tests, it told rightly whether a magnet has a net moment or is an antiferromagnet in 82 of 96, made strong magnets' net moments 14% too large on average, and gave moments to 13 of 22 that have no magnetic order. Its competing phases and elements may have used any of our builds. Put on one zero, their energies agreed within 0.13 meV per atom in nine of ten, but about one magnetic run in fifty ended in another state."}, "notes": ["The moments are spins alone, and a site's is that within a sphere whose radius is about 0.4 of its atom's shortest bond.", "Moments that are too large can reverse the polarisation's sign, as they do in iron.", "In our tests r²SCAN made most magnetic metals' net moments too large, a few by over half. A weak moment can be several times too large, and even a large one may not be real."], "caution": "Some of these results are doubtful; see the notes after them.", "values": {"magnetic_order": "ferromagnetic", "kind_of_order_is_decided_in_this_method": false, "net_moment_μB_per_formula_unit": 0.72, "magnetisation_T": 0.12, "site_moments_μB": {"Ni": 0.24, "N": 0.21}, "spin_polarisation_at_fermi_level_percent": -13, "list_of_orders": [{"order": "parallel spins", "energy_meV_per_magnetic_atom": 0}, {"order": "spins opposed in none of the Ni–Ni pairs at 2.62 Å and half at 2.83 Å", "energy_meV_per_magnetic_atom": 1.0}, {"order": "spins opposed in all of the Ni–Ni pairs at 2.62 Å and none at 2.83 Å", "energy_meV_per_magnetic_atom": 2.8}, {"order": "spins opposed in all of the Ni–Ni pairs at 2.62 Å and all at 2.83 Å", "energy_meV_per_magnetic_atom": 3.0}]}, "structure": {"cell": {"a": 3.624, "b": 11.127, "c": 6.739}, "sites": [["Ca", "4c", 0, 0.4619, 0.25], ["Ni", "8f", 0, 0.1583, 0.0553], ["Ge", "4c", 0, 0.7341, 0.25], ["N", "4a", 0, 0, 0]], "relaxed_in": "r²SCAN", "starting_structure": "a calculated one from the Alexandria database"}, "ground_state": {"method": "r²SCAN", "program": "dft", "energy_above_hull_meV_per_atom": 71}, "notes_on_the_results": {"notes": ["By their coarse meshes of k-points, the list's energies can be several meV off.", "The polarisation is averaged over about 0.1 eV, and is negative since it favours the minority spin.", "The magnetic order is undecided, since the lowest states are too close to rank with confidence. One of them has opposed spins and no net moment, and the values are for another. The pairs that N bridges at over 140° are Ni–N–Ni at 3.60 Å (180°). DFT often gives a metal weak moments that the real one lacks, so this one's may not be real.", "This is the lowest state found from 14 collinear starts. The list's distances and energies, per Ni, are from rougher runs with fewer k-points, on the structure relaxed from parallel spins. With the full k-points, and relaxed only where that promised a gain, the best other state lies 1.1 meV per Ni higher. The list leaves out further states, from +4.1 up."]}}